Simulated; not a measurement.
{"fragment": "CH3", "formula": "CH3", "covered_by": "acac*, 3 in the cell, or 1.8 a nm²", "abbreviations": {"acac": "acetylacetonate, C5H7O2"}, "face": "Mo(321)", "about": "Part of a network of reactions for the thermal atomic layer deposition of Mo on itself. The slab was cut from the crystal at rev-vdW-DF2's lattice (a = 3.149 Å), and is 8.2 Å thick, with its lowest 45% of atoms held. It has narrow (110) terraces, between close-packed steps. In rev-vdW-DF2's tests of this slab with Cl, CO and an adatom, a finer k-mesh than the energies' moved an energy of adsorption by up to 0.02 eV (0.9%), a wider cell (where the site was the same) by 0.010 eV (0.5%), and more held layers by 0.007 eV (0.4%), where the percentages are of those energies' mean size.", "method": "Plane-wave PAW DFT in our DFT code. rev-vdW-DF2 made the structures and vibrations, from starts that learned potentials proposed, and r²SCAN+rVV10, optB88-vdW and RPBE are single points on those structures. optB88-vdW is close kin to rev-vdW-DF2, so their agreement shows little. RPBE has no dispersion, so it binds large fragments too weakly, to the slab and to each other. A star marks what is adsorbed. Energies are electronic, with no zero-point energy unless they say so. PET-MAD ran with D3 dispersion. The slab is Mo99, with its lowest 45 atoms held, in a cell of 1.67 nm² by 27.5 Å, with a dipole correction. Its k-mesh is 2×2 shifted for structures and 2×2 shifted for energies, which are extrapolated from a Gaussian smearing of 0.2 eV. Each energy had a search for lower electronic states. rev-vdW-DF2's also tested for a magnet, and the other methods have spin only where it found one. In a bond or a structure the slab's atoms are marked (s) and the layer's (l), and z is from the slab's highest atom under the layer alone. Atoms count as bonded within 1.22 times the sum of their covalent radii plus 0.1 Å, and hollows of different stacking aren't told apart. Wavenumbers are with the slab held still, so by the reduced mass the stretch of a bond to one of its atoms is too low, by up to about half where that atom is much the lighter. The layer is held still too, so the stretch of a heavy atom's bond to one of its light atoms can be several times too low. The layer's copies are spectators, and whatever the equation names is added to them. Every structure has that same count, which stay whole on the slab but are arranged anew, and its energy is taken against the layer alone, as its own search arranged it, which needn't be the lowest way. What is added can squeeze the spectators into the rest of a small cell, which can cost more than on a wide face at this coverage. Only a metal atom that is added, bare or in a complex, may bond to spectators, and not if one of its ligands is their like. Any other bond to one counts as another species, and so as another step. Whether such a layer would form, or last at a process's temperature, isn't tested here.", "the_layer_alone_in_rev-vdW-DF2": {"copies_by_their_bonds": {"C to 1 Mo; C to 2 Mo (×2); O to 2 Mo (×2)": 2, "O to 2 Mo (×2)": 1}}, "known_errors": ["Against 9 binding energies of H, O and small molecules on Ru, Rh and Ir, derived from measurements, the mean absolute error was 0.33 eV (29% of the mean size) in rev-vdW-DF2, 0.49 (43%) in r²SCAN+rVV10, 0.33 (29%) in optB88-vdW and 0.29 (25%) in RPBE. In rev-vdW-DF2, all of them were too strong. RPBE's error is mostly that of NH₃ and two alkanes, which it binds too weakly or not at all. In rev-vdW-DF2, 7 differences between them of over 0.2 eV (0.61 on average) were 25% off, and 100% had the right sign. So rev-vdW-DF2 missed our pass mark (0.2 eV and 25%, with differences under 50% off and 85% right in sign). Trends between faces are barely tested. No measured case had a halogen, a precursor or a large ligand, or was on Mo or a compound.", "That check is of clean faces. Among spectators only two values were checked, water's binding among O on Ru and CO's barrier to burning among O on Rh (with 0.44 of a layer, against the measured 0.5), and the mean absolute error was 0.18 eV (20% of the mean size) in rev-vdW-DF2, 0.33 (37%) in r²SCAN+rVV10, 0.18 (21%) in optB88-vdW and 0.27 (30%) in RPBE. These are too few for a pass.", "A lower arrangement may exist. A fragment that is no step's reactant has seldom had such a start.", "Of 161 random states and tops on covered faces, a search twice as long from another seed found one lower by over 0.1 eV for 29 (18%), by 1.12 eV at most, and only a higher one for 25. It found one for 1 of the 2 that had none.", "In 14 random cases with no spin in the narrower cells, VASP's r²SCAN+rVV10 gave the saddles' heights over their two ends within 0.008 eV of this program's on average (1.0% of their mean size), and 0.04 eV at worst."], "search": "The learned potential PET-MAD relaxed 65 starts, and then 32 changes to the lowest. Some were set aside, as a spectator broke up (9 starts); it bonded to a spectator (2 starts). Another learned potential relaxed the lowest again. DFT relaxed 4 of the proposed structures.", "reaction": "CH3(g) → CH3*", "its_energy_eV": {"covered": {"rev-vdW-DF2": -2.8, "r²SCAN+rVV10": -2.8, "optB88-vdW": -2.75, "RPBE": -2.24, "range": "0.56 eV, 21% of their mean size (0.05 eV without RPBE)", "signs": "agree"}, "clean": {"rev-vdW-DF2": -2.82, "r²SCAN+rVV10": -2.82, "optB88-vdW": -2.76, "RPBE": -2.34}}, "rise_from_the_clean_face_eV": {"rev-vdW-DF2": 0.02, "r²SCAN+rVV10": 0.03, "optB88-vdW": 0.01, "RPBE": 0.11, "range": "0.10 eV, of values near zero (0.02 eV without RPBE)", "signs": "too near zero to tell"}, "in_rev-vdW-DF2": {"bonded": "C to 2 Mo", "bonded_on_the_clean_face": "C to 2 Mo", "bonds_to_the_slab_Å": {"C1–Mo(s)": [2.29, 2.32]}, "own_bonds_Å": {"C1–H2": 1.13, "C1–H3": 1.11, "C1–H4": 1.1}, "bader_charge_e": -0.47, "bader_charges_e": {"C1": -0.48, "H2": -0.03, "H3": 0.02, "H4": 0.01}, "work_function_eV": {"the_layer_alone": 3.55, "with_it": 3.53}, "wavenumbers_cm-1": "116 204 274 396 497 603 1188 1306 1374 2674 2901 2988", "to_the_nearest_spectators_Å": ["C1–O(l) 3.03", "H3–H(l) 3.07", "H4–C(l) 5.84"], "structure_Å": "C1 0.00 0.00 1.72; H2 0.70 0.88 1.87; H3 -0.99 0.44 1.95; H4 0.25 -0.73 2.50; Mo(s) 1.40 0.32 -0.11; Mo(s) -0.95 -1.12 -0.04; O(l) -1.95 -2.30 1.47; H(l) -4.06 0.49 2.11; C(l) 2.96 -5.82 3.44"}, "notes": ["Some of the clean face's values are from a cell of another width."], "run_times": ["a search for a fragment's layers with the learned potential PET-MAD (225 atoms): 10,186 s on 16 vCPUs (AMD EPYC).", "anneals by molecular dynamics, and relaxations with a learned potential, and not DFT (141 atoms): 88 s on one shared H100.", "relaxations with a learned potential, and not DFT, 2 runs (141 to 145 atoms): 2 to 3 s each on one shared H100.", "rev-vdW-DF2 relaxation of a slab in our DFT code, 8 runs (141 to 145 atoms): 228 to 984 s each on 16 vCPUs (AMD EPYC, Intel Xeon).", "rev-vdW-DF2 single point on a slab in our DFT code, with a search for lower electronic states, 4 runs (141 to 145 atoms): 96 to 940 s each on 16 vCPUs (AMD EPYC, Intel Xeon).", "a search for a fragment's poses with the learned potential PET-MAD (103 atoms): 204 s on 16 vCPUs (Intel Xeon).", "a search for a fragment's poses among spectators with the learned potential PET-MAD (145 atoms): 909 s on 16 vCPUs (Intel Xeon).", "r²SCAN+rVV10 single point on a slab in our DFT code, with a search for lower electronic states, 2 runs (141 to 145 atoms): 347 to 450 s each on 16 vCPUs (AMD EPYC, Intel Xeon).", "optB88-vdW single point on a slab in our DFT code, with a search for lower electronic states, 2 runs (141 to 145 atoms): 78 to 267 s each on 16 vCPUs (AMD EPYC).", "RPBE single point on a slab in our DFT code, with a search for lower electronic states, 2 runs (141 to 145 atoms): 64 to 74 s each on 16 vCPUs (AMD EPYC).", "rev-vdW-DF2 force constants of an adsorbate by finite differences in our DFT code (145 atoms): 1,992 s on 16 vCPUs (Intel Xeon)."]}